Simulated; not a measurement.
{"property": "capture of carriers at a defect's level", "host": "α-Al₂O₃", "formula": "Al2O3", "space_group": "R-3c", "defect": "Ta on a site of Al", "symbol": "Ta_Al", "level": "(+2/+1)", "series": ["Capture at the levels of Ta_Al in α-Al₂O₃", "Capture at the (+2/+1) level of Ta_Al in α-Al₂O₃, alone and with a neighbouring defect", "Capture at the (+2/+1) level of defects on a site of Al in α-Al₂O₃", "Capture at the (+2/+1) level of Ta on a cation's site, in several hosts"], "method": "Every value is calculated by DFT, and not measured, in our plane-wave PAW DFT code. Each is under its method's name: the screened hybrid HSE06; DD-r²SCAN, which is r²SCAN with a share of 1/ε∞ = 0.322 of unscreened exact exchange; the middle-range hybrid HISS; or plain r²SCAN, whose gap is too narrow. The cell has 190 sites, on r²SCAN's lattice, with one mean-value k-point and smooth cutoffs centred on 510 eV (HSE06 and HISS) and 540 eV (DD-r²SCAN and r²SCAN). Each charge's start came from a search of many sites, shapes and spins in r²SCAN and HSE06. HSE06 relaxed those starts. To find two states that a downhill path joins, one charge's structure is then given the other charge and relaxed. Each method relaxed both states at those spins, and followed each along the line through the minima, with closed shells kept unpolarised. Lower electronic states were searched for at both minima's structures, and not at the other points. The points take a looser SCF tolerance than the default, which moved a test's energy by under 0.2 meV. Where the carrier leaves its orbital on the defect, the difference of the two curves is extended as a straight line. Levels have Kumagai and Oba's correction (Phys. Rev. B 89, 195205), and count from that method's own band edges. The ions beyond the cell are added, as a second vibration that a point charge displaces, to the relaxation energies, Huang–Rhys factors, light, barriers and cross-sections. Cross-sections follow Alkauskas, Yan and Van de Walle (Phys. Rev. B 90, 075202), on each method's anharmonic curves. All take HSE06's electron–phonon coupling with the bands within 26 meV of the edge, uncorrected for the cell's charge, and a point charge's Sommerfeld factor at HSE06's harmonic mean mass. That analysis is by our own code. There is no spin–orbit coupling, dispersion term, vibrational entropy or narrowing of the gap by vibrations.", "lab_check": {"result": "This kind missed most of the marks that were set before it was compared with measurements. Only its levels passed. The figures are HSE06's, mostly for Si, Ge and GaN, and no gate oxide or silicon nitride was checked.", "levels": "Passed in HSE06 and DD-r²SCAN, and missed in the other two. 55 of 57 were found, and missed by 0.13 eV on average (10% of the gap), and by up to 0.67. DD-r²SCAN's missed by 0.13, HISS's by 0.18 and r²SCAN's by 0.28. Differences within a host missed by 0.14 eV, which is 90% of their mean size, though those over 0.2 eV had the right sign in 93% of pairs. The only three in oxides (Ga₂O₃ and ZnO) were all about 0.4 eV too shallow (34 to 71% of their depth). HSE06's gaps of GaN and AlN are 8% too narrow, and the other hybrids' 5 to 16% too wide. Oxides' gaps may be further off.", "relaxation_energies": "Missed. 20 were too large by 0.17 eV on average (53% of the measured mean), as an offset and not a factor, and the other hybrids' were larger still. In GaN about 0.07 eV of that comes from how the measured ones are defined. Changes within a host were good to 28%, and those over 0.1 eV had the right sign in 96% of pairs. Ten phonon energies were 37% too low, largely as they leave out the ions beyond the cell.", "light": "Missed. All 16 energies were too low, by 0.45 eV on average (17%; DD-r²SCAN's missed by 12% and HISS's by 11%) and by up to 1.3 in ZnO, though changes over 0.2 eV within a host all had the right sign. Ten widths in GaN were within 11% on average, but their order was unreliable.", "cross_sections": "Missed badly. 30 of 44 got a value. The 16 that release under three times their relaxation energy were off by a median factor of 10, and by up to 10⁵. The other 14 were off by a median factor of about 6,000, and by up to 10¹⁰ or more, nearly all too low, as were all 7 at attractive centres.", "barriers": "Missed. The cross-sections' own had a value for only 11, which missed by 0.02 eV on average, or as much as their size. Of the 16 classical barriers on the curves, 8 were under 0.1 eV, and the rest were 0.12 to 2.3 eV. So a high barrier or a small cross-section here doesn't show that the real capture is slow."}, "known_error": "A random sample, of 69 levels of 25 defects, was repeated in HSE06 in a cell about twice as large, at one k-point. In gaps over 2 eV the levels moved by 0.3% of the gap on average, the relaxation energies by 1.5% of their mean and the barriers by 5% of theirs. In narrower gaps those were 1.3%, 7% and 27%, the last mostly in a few cases. Cross-sections typically moved under twofold, but at worst by over 10⁵ (in Ge). By the later, fuller set of those repeats, about one in nine distances between the minima, and one in seven Huang–Rhys factors, moved by 10% or more. Searching 26 crossings in all coordinates changed their barriers by about 20% of their mean, and lowered 5 by over 0.1 eV. In a small cell, VASP's HSE06 repeated 172 sums of the two relaxation energies to 0.3% of their mean in the wider gaps, and to 0.5% in the narrower. In one more it ended in another electronic state, and was 55% higher. A barrier that rests on an extended curve is rough. Searching 47 defects again, with three times the random moves, found a state that was over 0.1 eV lower at 5 of their 154 stable charges (3%), all in oxides.", "definitions": "Q is the mass-weighted distance along the straight line from the higher charge's minimum (x = 0) to the lower's (x = 1). A charge's relaxation energy is its energy at the other's structure above its own minimum. Its phonon energy is from the cell's curvature along Q about that minimum, and its Huang–Rhys factor counts the phonons in its relaxation. A barrier on the curves is the least classical energy at which the two states meet, with the carrier at its band's edge. Tunnelling or a crossing off the line can make a real activation energy far lower, and a repulsive centre's field adds to it. Marcus's is (released − λ)²/4λ, for the mean relaxation energy λ, where the two are within twofold. A capture is inverted if it releases more than the final charge's relaxation energy. Light's energies are vertical ones, between the level and that band's edge. They're given where they lie in the gap and both charges keep the carrier on the defect, and don't show that it glows. A width is at half height, for a Gaussian. It takes one vibration along the line for all those in the cell, and so is narrower than they would give wherever soft and stiff ones both take part. A cross-section is for direct capture by many phonons alone, into one final structure, and is the coefficient over √(3kT/m), with the density-of-states mass. It leaves out capture through excited or hydrogen-like states, other vibrations, Auger capture and light, so a real one can be far larger. The carrier is taken to be in its band, though many oxides trap holes by themselves. A host's atom between the sites, with an empty site beside it, has sometimes just swung aside by about 1 Å, with its bonds whole. A small v is a vacancy.", "notes_with_values_in_HSE06_unless_they_name_another_method": ["Some of these results are doubtful; see the notes after them."], "band_gap_eV": {"HSE06": 8.11, "DD-r²SCAN": 10.15, "HISS": 9.45, "r²SCAN": 7.15}, "level_above_valence_band_eV": {"HSE06": 4.42, "DD-r²SCAN": 5.31, "HISS": 4.92, "r²SCAN": 3.72}, "distance_between_the_minima_u½Å": {"HSE06": 1.2, "DD-r²SCAN": 1.21, "HISS": 1.19, "r²SCAN": 1.22}, "longest_move_of_an_atom_Å": {"HSE06": 0.1, "DD-r²SCAN": 0.11, "HISS": 0.11, "r²SCAN": 0.11}, "part_of_each_relaxation_energy_from_ions_beyond_the_cell_eV": 0.39, "states": [{"charge": 2, "net_spin_μB": 0, "structure_in_HSE06": "One Ta lies on a 6-fold site of Al, with 6 O at 1.90 to 2.03 Å.", "relaxation_energy_eV": {"HSE06": 1.22, "DD-r²SCAN": 1.29, "HISS": 1.28, "r²SCAN": 1.19}, "phonon_energy_meV": {"HSE06": 71, "DD-r²SCAN": 73, "HISS": 74, "r²SCAN": 68}, "Huang_Rhys_factor": {"HSE06": 15.0, "DD-r²SCAN": 16.0, "HISS": 16.0, "r²SCAN": 15.0}}, {"charge": 1, "net_spin_μB": 1, "structure_in_HSE06": "One Ta lies on a 6-fold site of Al, with 6 O at 1.91 to 2.09 Å.", "relaxation_energy_eV": {"HSE06": 1.23, "DD-r²SCAN": 1.31, "HISS": 1.3, "r²SCAN": 1.2}, "phonon_energy_meV": {"HSE06": 70, "DD-r²SCAN": 72, "HISS": 73, "r²SCAN": 67}, "Huang_Rhys_factor": {"HSE06": 16.0, "DD-r²SCAN": 16.0, "HISS": 16.0, "r²SCAN": 16.0}}], "electron_capture": {"reaction": "Ta_Al(+2) + e⁻ → Ta_Al(+1)", "centre": "attractive", "energy_released_eV": {"HSE06": 3.69, "DD-r²SCAN": 4.84, "HISS": 4.52, "r²SCAN": 3.43}, "barrier_rests_on_an_extended_curve_in": "HSE06, DD-r²SCAN, HISS and r²SCAN", "barrier_on_the_curves_eV": {"DD-r²SCAN": "over 2.5"}, "Marcus's_barrier_eV": {"HSE06": 1.25, "DD-r²SCAN": 2.42, "HISS": 2.02, "r²SCAN": 1.05}, "emitted_light_eV": {"HSE06": 2.46, "DD-r²SCAN": 3.53, "HISS": 3.22, "r²SCAN": 2.23}, "its_width_at_0_K_eV": {"HSE06": 0.73, "r²SCAN": 0.71}, "absorbed_light_that_frees_the_carrier_eV": {"HSE06": 4.91, "DD-r²SCAN": 6.12, "HISS": 5.8, "r²SCAN": 4.62}, "doubts_on_the_cross_section": "In HSE06 the capture releases over three times its relaxation energy, where one vibration gives far too little, and other routes usually take over. With the coupling at Ta_Al(+2) instead, HSE06 gives 8.8e-24 cm². An attractive centre often captures much faster through its hydrogen-like states.", "direct_multiphonon_cross_section_at_300_K_cm²": {"HSE06": 1.4e-22, "DD-r²SCAN": "under 1e-24", "HISS": "under 1e-24", "r²SCAN": 1.6e-21}, "in_HSE06": {"coupling_eV_per_u½Å": 0.022, "coupling_taken_at": "Ta_Al(+1)", "Sommerfeld_factor_at_300_K": 20.0, "coefficient_at_300_K_cm³_per_s": 2.7e-15, "cross_section_cm²": {"150 K": 1.3e-22, "450 K": 4.1e-22}, "its_activation_energy_near_300_K_eV": 0.04}}, "hole_capture": {"reaction": "Ta_Al(+1) + h⁺ → Ta_Al(+2)", "centre": "repulsive", "energy_released_eV": {"HSE06": 4.42, "DD-r²SCAN": 5.31, "HISS": 4.92, "r²SCAN": 3.72}, "barrier_on_the_curves_eV": {"DD-r²SCAN": "over 2.5", "HISS": "over 2.5"}, "Marcus's_barrier_eV": {"HSE06": 2.1, "DD-r²SCAN": "over 2.5", "HISS": "over 2.5", "r²SCAN": 1.34}, "emitted_light_eV": {"HSE06": 3.21, "DD-r²SCAN": 4.03, "HISS": 3.64, "r²SCAN": 2.53}, "its_width_at_0_K_eV": {"HSE06": 0.73, "DD-r²SCAN": 0.76, "HISS": 0.76, "r²SCAN": 0.72}, "absorbed_light_that_frees_the_carrier_eV": {"HSE06": 5.65, "DD-r²SCAN": 6.62, "HISS": 6.22, "r²SCAN": 4.92}, "doubts_on_the_cross_section": "In HSE06 the capture releases over three times its relaxation energy, where one vibration gives far too little, and other routes usually take over. The coupling is that of one of several orbitals of nearly the same energy, so the carrier's own may differ.", "direct_multiphonon_cross_section_at_300_K_cm²": {"HSE06": "under 1e-24", "DD-r²SCAN": "under 1e-24", "HISS": "under 1e-24", "r²SCAN": "under 1e-24"}, "in_HSE06": {"coupling_eV_per_u½Å": 0.016, "coupling_taken_at": "Ta_Al(+2)", "Sommerfeld_factor_at_300_K": 0.0013}}, "agreement_between_methods": {"the_level_lies": {"in the gap's upper half": "HSE06, DD-r²SCAN, HISS and r²SCAN"}, "the_lower_barrier_on_the_curves_is": {"the electron's": "HSE06, HISS and r²SCAN", "neither, within 0.05 eV or both too high": "DD-r²SCAN"}, "the_electron's_capture_is": {"inverted": "HSE06, DD-r²SCAN, HISS and r²SCAN"}, "the_hole's_capture_is": {"inverted": "HSE06, DD-r²SCAN, HISS and r²SCAN"}, "range_of_λ_among_the_hybrids_as_percent_of_its_mean": 6}, "atoms_in_HSE06": {"orbital_that_takes_the_carrier": "By Löwdin's projections at x = 0.5 and one k-point, which can make like atoms differ, it has 77% on Ta1 (mostly d) and 5% on O2 (mostly p), and 0% on the half of the atoms that is furthest from the defect.", "bonds_and_near_distances_that_change_most_Å_from_+2_to_+1": ["O2–Ta1 1.899 → 2.011", "O2–Al4 2.021 → 1.920", "O3–Ta1 1.899 → 1.995", "O2–Al1 2.085 → 1.995", "O3–Al3 2.021 → 1.935", "Al2–O3 2.085 → 2.006"], "columns": "atom | place at x = 0, in Å from the defect's middle | move to x = 1, in Å | moments at x = 0 and 1, in μB | Bader charges likewise", "nearest_atoms": ["Ta1 | 0.00 0.00 0.00 | -0.04 0.03 0.01 | 0.00 0.72 | 3.11 2.64", "O2 | 1.71 -0.08 0.83 | 0.08 -0.04 0.03 | 0.00 0.05 | -1.51 -1.60", "O3 | -0.92 -1.44 0.83 | -0.07 -0.08 0.01 | 0.00 0.05 | -1.51 -1.60", "O4 | 0.71 1.30 -1.38 | 0.03 0.03 -0.04 | 0.00 0.04 | -1.59 -1.62", "O5 | 0.77 -1.27 -1.38 | -0.01 0.01 0.00 | 0.00 0.00 | -1.59 -1.61", "O6 | -1.49 -0.04 -1.38 | -0.04 -0.02 -0.04 | 0.00 0.03 | -1.59 -1.61", "Al1 | 2.49 -1.44 -0.54 | -0.03 0.03 0.03 | 0.00 0.01 | 2.59 2.59", "Al2 | -2.49 -1.43 -0.54 | 0.04 0.00 0.02 | 0.00 0.01 | 2.59 2.59", "Al3 | -2.42 -1.40 2.18 | 0.02 -0.01 -0.02 | 0.00 0.00 | 2.59 2.59", "Al4 | 2.42 -1.40 2.18 | -0.01 0.02 -0.02 | 0.00 0.01 | 2.59 2.59"]}, "curves_in_HSE06": {"columns": "x | Q in u½Å | the cell's energy in eV above its own minimum, of Ta_Al(+2) | of Ta_Al(+1). Brackets mark a point that the curve leaves out, as one charge's electrons are changing their state there or before it, and a dash one that wasn't obtained.", "points": ["-1.66 | -1.99 | 2.612 | –", "-1.24 | -1.48 | 1.410 | –", "-0.82 | -0.99 | 0.609 | –", "-0.41 | -0.49 | 0.146 | (1.591)", "0.00 | 0.00 | 0.000 | 0.832", "0.25 | 0.30 | 0.053 | 0.474", "0.50 | 0.60 | 0.210 | 0.211", "0.75 | 0.90 | 0.467 | 0.053", "1.00 | 1.20 | 0.821 | 0.000", "1.41 | 1.69 | 1.602 | 0.138", "1.85 | 2.22 | 2.727 | 0.597", "2.31 | 2.77 | 4.171 | 1.397", "2.79 | 3.35 | 5.999 | 2.598"]}, "host_crystal": {"primitive_cell_Å": ["-4.7596 0.0000 0.0000", "2.3798 -4.1219 0.0000", "-2.3798 1.3740 4.3321"], "supercell_matrix": [[-2, -3, -1], [0, 2, -1], [3, 0, -1]], "nearest_image_Å": 12.7, "means_over_directions_in_r²SCAN": {"optical_permittivity": 3.1, "static_permittivity": 10.1, "mean_longitudinal_optical_phonon_meV": 108}, "masses_of_one_band_and_valley_in_HSE06": {"electron": {"density_of_states": 0.38, "harmonic_mean": 0.38}, "hole": {"density_of_states": 2.1, "harmonic_mean": 0.9}}}, "notes_on_the_results": {"notes_with_values_in_HSE06_unless_they_name_another_method": ["In DD-r²SCAN and HISS the carrier changes its orbital on the defect between the minima. The curves keep to one orbital, so barriers beyond that change are less sure."]}, "run_times": ["HSE06 relaxation and search for lower electronic states in our DFT code, 3 runs (190 atoms): 18 to 47 s each on one H100.", "HSE06 in our DFT code: both charges' relaxations, the points of both curves, and the searches for lower electronic states (190 atoms): 214 s on one H100.", "HSE06 relaxation of the perfect supercell, and band edges in the primitive cell, in our DFT code (190 atoms): 22 s on one H200.", "HSE06 electron–phonon couplings with the band edges in our DFT code (190 atoms): 123 s on one H100.", "DD-r²SCAN in our DFT code: both charges' relaxations, the points of both curves, and the searches for lower electronic states (190 atoms): 287 s on one H100.", "DD-r²SCAN relaxation of the perfect supercell, and band edges in the primitive cell, in our DFT code (190 atoms): 14 s on one H200.", "HISS in our DFT code: both charges' relaxations, the points of both curves, and the searches for lower electronic states (190 atoms): 337 s on one H100.", "HISS relaxation of the perfect supercell, and band edges in the primitive cell, in our DFT code (190 atoms): 28 s on one H200.", "r²SCAN in our DFT code: both charges' relaxations, the points of both curves, and the searches for lower electronic states (190 atoms): 780 s on 32 vCPUs (AMD EPYC 9755).", "r²SCAN relaxation of the perfect supercell, and band edges in the primitive cell, in our DFT code (190 atoms): 12 s on 32 vCPUs (AMD EPYC)."]}